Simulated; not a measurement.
{"formula": "Pt4Si", "space_group": "I4/m", "property": "Bader charges", "method": {"name": "r²SCAN, with Bader's analysis of the density", "program": "our DFT code", "known_error": "In our tests on over 100 crystals, our DFT code's and VASP's mean charges of an element differed by 0.01 e in the median, and by about 0.3 e at most, in perchlorates, where our DFT code's match a calculation with all the electrons."}, "notes": ["A Bader charge is not an oxidation state: in a salt it's usually smaller, and in an alloy it also counts how the atoms share the space.", "Our own script averages the atoms' charges, and gives any maximum of the density on a bond between two like atoms of a non-metal or metalloid to those atoms.", "Electrons between the atoms, as in an electride, count as an atom's unless the density has a maximum there.", "The values leave out spin–orbit coupling."], "structure": {"cell": {"a": 7.292, "c": 2.79}, "sites": [["Pt", "8h", 0.2291, 0.4308, 0], ["Si", "2a", 0, 0, 0]], "relaxed_in": "r²SCAN", "starting_structure": "a calculated one from the Alexandria database"}, "values": {"mean_charges_e": {"Pt": -0.42, "Si": 1.69}, "mean_basin_volumes_Å3": {"Pt": 16.8, "Si": 7.0}}, "ground_state": {"method": "r²SCAN", "program": "our DFT code", "energy_above_hull_meV_per_atom": 114, "magnetic_order": "none"}, "run_times": {"this_property": ["Our DFT code, r²SCAN single point with Bader charges (5 atoms, 1,296 k-points): 23 s on 4 vCPUs (AMD EPYC)."]}}